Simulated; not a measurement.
{"fragment": "SiH2Cl2", "formula": "SiH2Cl2", "face": "NbSi₂(10-12)", "about": "Part of a network of reactions for the thermal atomic layer deposition of NbSi2 on itself. The slab was cut from the crystal at rev-vdW-DF2's lattice (a = 4.810, c = 6.607 Å), and is 7.6 Å thick, with its lowest 52% of atoms held and Si outermost. In rev-vdW-DF2 it had the lowest surface energy, by only 1 to 3%, of 24 endings of 6 low-index faces that aren't polar, each in its smallest cell, at chemical potentials midway between those of the film's equilibria with its two neighbouring solids. In rev-vdW-DF2's tests of this slab with Cl, CO and an adatom, a finer k-mesh than the energies' moved an energy of adsorption by up to 0.006 eV (0.5%), a wider cell (where the site was the same) by 0.01 eV (1.0%), and more held layers by 0.03 eV (2.5%), where the percentages are of those energies' mean size.", "method": "Plane-wave PAW DFT. rev-vdW-DF2 made the structures and vibrations, from starts that learned potentials proposed, and r²SCAN+rVV10, optB88-vdW and RPBE are single points on those structures. optB88-vdW is close kin to rev-vdW-DF2, so their agreement shows little, and RPBE has no dispersion, so it binds large fragments too weakly. A star marks what is adsorbed. Each fragment is alone in its cell on a clean face, where a film that grows is crowded and rough. Energies are electronic, with no zero-point energy unless they say so. The slab is Nb27Si60, with its lowest 45 atoms held, in a cell of 1.53 nm² by 25 Å, with a dipole correction. Its k-mesh is 2×2 shifted for structures and 3×3 shifted for energies, which are extrapolated from a Gaussian smearing of 0.2 eV. Each energy had a search for lower electronic states. rev-vdW-DF2's also tested for a magnet, and the other methods have spin only where it found one. Free molecules and solids were relaxed in rev-vdW-DF2 too, in cells and meshes of their own, and each method has one cutoff for them and the slab. Atoms count as bonded within 1.22 times the sum of their covalent radii plus 0.1 Å, and hollows of different stacking aren't told apart. Wavenumbers are with the slab held still, so by the reduced mass the stretch of a bond to one of its atoms is too low, by up to about half where that atom is much the lighter.", "search": "The learned potential PET-MAD relaxed 112 starts, which were made by bringing the free molecule down onto the face, and as that could put its centre on the slab, 48 more that were docked. It then tried 64 changes to the lowest. Another learned potential relaxed 144 more starts. DFT relaxed 3 of the proposed structures.", "known_errors": ["Against 9 binding energies of H, O and small molecules on Ru, Rh and Ir, derived from measurements, the mean absolute error was 0.33 eV (29% of the mean size) in rev-vdW-DF2, 0.49 (43%) in r²SCAN+rVV10, 0.33 (29%) in optB88-vdW and 0.29 (25%) in RPBE. In rev-vdW-DF2, all of them were too strong. RPBE's error is mostly that of NH₃ and two alkanes, which it binds too weakly or not at all. In rev-vdW-DF2, 7 differences between them of over 0.2 eV (0.61 on average) were 25% off, and 100% had the right sign. So rev-vdW-DF2 missed our pass mark (0.2 eV and 25%, with differences under 50% off and 85% right in sign). Trends between faces are barely tested. No measured case had a halogen, a precursor or a large ligand, or was on Mo or a compound.", "A random 75 early fragments were searched again, about three times as hard and from another seed. In rev-vdW-DF2 that found a state over 0.1 eV lower (3% of a mean formation energy) in 6 of them, by at most 0.8 eV. The larger ones among them had had about 50 to 65 starts on PET-MAD, where later ones have 112."], "first_starts_that_became_something_else_on_PET-MAD": {"SiHCl2* + H*": 5, "SiHCl* + Cl* + H*": 1}, "adsorption_energy_eV": {"reaction": "SiH2Cl2(g) → SiH2Cl2*", "rev-vdW-DF2": -0.94, "r²SCAN+rVV10": -0.94, "optB88-vdW": -0.79, "RPBE": -0.02, "range": "0.92 eV, 137% of their mean size (0.15 eV without RPBE)", "signs": "too near zero to tell"}, "formation_energy_eV": {"reaction": "2 HCl(g) + SiH4(g) → SiH2Cl2* + 2 H2(g)", "rev-vdW-DF2": -2.53, "r²SCAN+rVV10": -2.6, "optB88-vdW": -2.43, "RPBE": -1.45, "range": "1.15 eV, 51% of their mean size (0.17 eV without RPBE)", "signs": "agree"}, "desorption": {"about": "Whole, by detailed balance with an ideal gas, assuming that every collision sticks with no barrier, on 15 sites a nm². It may react sooner. The adsorbate's atoms vibrate harmonically on a rigid slab, with imaginary modes and those under 50 cm⁻¹ raised to that, which understates the entropy of what is loosely bound.", "°C": [200, 300, 400], "rev-vdW-DF2_zero_point_change_on_adsorbing_eV": -0.04, "free_energy_of_adsorption_at_10_Pa_eV": {"rev-vdW-DF2": [0.3, 0.55, 0.81], "r²SCAN+rVV10": [0.3, 0.56, 0.81], "optB88-vdW": [0.45, 0.7, 0.96]}, "log10_rate_constant_per_s": {"rev-vdW-DF2": [7.1, 8.7, 9.9], "r²SCAN+rVV10": [7.1, 8.8, 9.9], "optB88-vdW": [8.7, 10.1, 11.0], "range": [1.6, 1.4, 1.1]}, "unbound_at_this_structure_or_too_weakly_bound_for_a_rate_in": ["RPBE"]}, "in_rev-vdW-DF2": {"bonded": "Si to 2 Nb and 1 Si; H to 1 Nb (×2)", "bonds_to_the_slab_Å": {"Si2–Nb(s)": [2.66, 2.72], "Si2–Si(s)": [2.68], "H3–Nb(s)": [1.93], "H4–Nb(s)": [1.9]}, "own_bonds_Å": {"Cl1–Si2": 2.12, "Si2–H3": 1.66, "Si2–H4": 1.7, "Si2–Cl5": 2.11}, "bader_charge_e": -0.66, "bader_charges_e": {"Cl1": -0.71, "Si2": 1.89, "H3": -0.57, "H4": -0.53, "Cl5": -0.73}, "work_function_eV": {"clean": 4.98, "with_it": 5.14}, "d_band_centre_of_the_bonded_atoms_when_clean_eV": 0.62, "largest_move_of_a_slab_atom_Å": 0.16, "wavenumbers_cm-1": "55 58 77 129 142 220 227 451 464 536 551 1049 1284 1373 1441", "poses_and_their_eV_above_it_on_the_structures_mesh": [["Si to 2 Nb and 1 Si; H to 1 Nb (×2)", 0.0], ["Cl to 1 Nb; Si to 2 Nb and 1 Si; H to 1 Nb; H to 1 Si", 0.44]], "structure_Å": "Cl1 0.00 0.00 2.81; Si2 -1.17 -0.89 1.29; H3 -0.25 -2.27 1.28; H4 -1.82 0.61 0.81; Cl5 -2.79 -1.56 2.47; Nb(s) -1.47 0.34 -1.05; Nb(s) -0.12 -2.50 -0.63; Si(s) 1.01 -0.08 -0.04"}, "doubts": ["Some of these results are doubtful; see the notes after them."], "notes_on_the_results": {"doubts": ["In DFT 1 of its 3 starts didn't stay whole, and the lowest of those became SiHCl2* + H*, so this minimum may be a high and short-lived one, whose energy is no guide to how strongly the face binds it."]}, "run_times": ["a search for a fragment's poses with the learned potential PET-MAD (92 atoms): 770 s on 16 vCPUs (AMD EPYC).", "relaxations with a learned potential, and not DFT (92 atoms): 20 s on one shared H100.", "rev-vdW-DF2 relaxation of a slab, 4 runs (87 to 92 atoms): 33 to 346 s each on 16 vCPUs (AMD EPYC).", "rev-vdW-DF2 single point on a slab, with a search for lower electronic states, 3 runs (87 to 92 atoms): 16 to 269 s each on 16 vCPUs (AMD EPYC).", "r²SCAN+rVV10 single point on a slab, with a search for lower electronic states, 2 runs (87 to 92 atoms): 89 to 178 s each on 16 vCPUs (AMD EPYC).", "optB88-vdW single point on a slab, with a search for lower electronic states, 2 runs (87 to 92 atoms): 48 to 57 s each on 16 vCPUs (AMD EPYC).", "RPBE single point on a slab, with a search for lower electronic states, 2 runs (87 to 92 atoms): 24 to 48 s each on 16 vCPUs (AMD EPYC).", "rev-vdW-DF2 force constants of an adsorbate by finite differences in the DFT code (92 atoms): 575 s on 16 vCPUs (AMD EPYC)."]}